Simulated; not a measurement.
{"series": "Exchange of hydroxide, oxide or water for H₄SiO₄, to give Mo(VI) with n × silicate, at a net charge of 0", "what_changes": "the number of ligands, n", "about": "These values are gathered from the members' own records, and the series may have further members that aren't given here. A pair of members is compared in the methods that have both. The methods disagree on it if two put it in opposite orders, each by more than any stated margin, and it's otherwise too close to tell if one is within that margin. Signs are counted likewise. A percentage is null where the mean size is within the margin. Agreement between methods doesn't show that they're right.", "quantities": [{"quantity": "log₁₀ K of exchange, with 12 outer waters", "methods_and_checks": ["Single points in def2-TZVPD and SMD water, with any CCSD(T) in a local approximation (DLPNO) and near its basis limit, on B3LYP-D4's structures and vibrations of the lowest forms that a learned potential proposed, at 25 °C. Any CCSD(T) has ωB97M-V's outer waters. All methods share their arrangements, which scatter by about 6 kJ/mol a solute, so small differences between members may be chance. We found too few measured constants of this sort to check it. As a rough guide, this is the check of our binding constants. Against 553 binding constants that were measured, or follow from measured constants, ωB97M-V's values with 12 outer waters were 2.5 powers of ten off on average (50% of their mean size), with a mean error of +1.8.", {"for": ["n = 1"], "about": "The local approximation can err more for a metal's oxo ions than for other species. On seven such reactions it was within 0.04 eV of canonical CCSD(T) for four, and off by 1.0, 2.2 and 2.3 powers of ten for the rest, the last being for HMnO₄'s pKa with no outer waters, which it puts at −2.0 against the canonical −4.3 (about 50% off)."}], "members": [{"member": "n = 1", "note": "[MoO₂(OH)₂(H₂O)] + H₄SiO₄ ⇌ [MoO₂(H₃SiO₄)(OH)(H₂O)₂].", "ωB97M-V": 4.0, "PBE0-D3(BJ)": 1.4, "r²SCAN-D4": 2.4, "CCSD(T)": 5.2}, {"member": "n = 2", "note": "[MoO₂(H₃SiO₄)(OH)(H₂O)₂] + H₄SiO₄ ⇌ [MoO₂(H₃SiO₄)₂(H₂O)₂] + H₂O.", "ωB97M-V": -0.3, "PBE0-D3(BJ)": 1.1, "r²SCAN-D4": -0.6}], "agreement": {"margin": 0.5, "all methods": {"on_each_member's_sign": {"agree": 1, "disagree": 1}, "on_each_pair's_order": {"agree": 0, "disagree": 0, "too_close_to_tell": 1}}, "PBE0-D3(BJ) against ωB97M-V": {"on_each_member's_sign": {"agree": 1, "disagree": 0, "too_close_to_tell": 1}, "on_each_pair's_order": {"agree": 0, "disagree": 0, "too_close_to_tell": 1}, "mean_difference": -0.6, "mean_absolute_difference_as_percent_of_the_mean_size": 93.0, "mean_absolute_difference_in_changes_between_members_as_percent_of_their_mean_size": 93.0}, "r²SCAN-D4 against ωB97M-V": {"on_each_member's_sign": {"agree": 1, "disagree": 0, "too_close_to_tell": 1}, "on_each_pair's_order": {"agree": 1, "disagree": 0}, "mean_difference": -0.95, "mean_absolute_difference_as_percent_of_the_mean_size": 44.2, "mean_absolute_difference_in_changes_between_members_as_percent_of_their_mean_size": 30.2}}}, {"quantity": "log₁₀ K of exchange, with no outer waters", "methods_and_checks": ["Single points in def2-TZVPD and SMD water, with any CCSD(T) in a local approximation (DLPNO) and near its basis limit, on B3LYP-D4's structures and vibrations of the lowest forms that a learned potential proposed, at 25 °C. Each species' form was chosen by ωB97M-V, allowing for outer waters, and so needn't be its lowest without them, or in another method. We found too few measured constants of this sort to check it. As a rough guide, this is the check of our binding constants. Against 553 binding constants that were measured, or follow from measured constants, ωB97M-V's values with no outer waters were 9.3 powers of ten off on average (185% of their mean size), with a mean error of +9.3.", {"for": ["n = 1"], "about": "The local approximation can err more for a metal's oxo ions than for other species. On seven such reactions it was within 0.04 eV of canonical CCSD(T) for four, and off by 1.0, 2.2 and 2.3 powers of ten for the rest, the last being for HMnO₄'s pKa with no outer waters, which it puts at −2.0 against the canonical −4.3 (about 50% off)."}], "members": [{"member": "n = 1", "note": "[MoO₂(OH)₂(H₂O)] + H₄SiO₄ ⇌ [MoO₂(H₃SiO₄)(OH)(H₂O)₂].", "ωB97M-V": -0.8, "PBE0-D3(BJ)": -1.1, "r²SCAN-D4": -0.3, "LC-ωPBE-D3(BJ)": -0.6, "CCSD(T)": 0.5}, {"member": "n = 2", "note": "[MoO₂(H₃SiO₄)(OH)(H₂O)₂] + H₄SiO₄ ⇌ [MoO₂(H₃SiO₄)₂(H₂O)₂] + H₂O.", "ωB97M-V": -0.3, "PBE0-D3(BJ)": -0.1, "r²SCAN-D4": -0.6, "LC-ωPBE-D3(BJ)": 0.1}], "agreement": {"margin": 0.5, "all methods": {"on_each_member's_sign": {"agree": 0, "disagree": 0, "too_close_to_tell": 2}, "on_each_pair's_order": {"agree": 0, "disagree": 0, "too_close_to_tell": 1}}, "PBE0-D3(BJ) against ωB97M-V": {"on_each_member's_sign": {"agree": 1, "disagree": 0, "too_close_to_tell": 1}, "on_each_pair's_order": {"agree": 0, "disagree": 0, "too_close_to_tell": 1}, "mean_difference": -0.05, "mean_absolute_difference_as_percent_of_the_mean_size": 45.5, "mean_absolute_difference_in_changes_between_members_as_percent_of_their_mean_size": null}, "r²SCAN-D4 against ωB97M-V": {"on_each_member's_sign": {"agree": 0, "disagree": 0, "too_close_to_tell": 2}, "on_each_pair's_order": {"agree": 0, "disagree": 0, "too_close_to_tell": 1}, "mean_difference": 0.1, "mean_absolute_difference_as_percent_of_the_mean_size": 72.7, "mean_absolute_difference_in_changes_between_members_as_percent_of_their_mean_size": null}, "LC-ωPBE-D3(BJ) against ωB97M-V": {"on_each_member's_sign": {"agree": 1, "disagree": 0, "too_close_to_tell": 1}, "on_each_pair's_order": {"agree": 0, "disagree": 0, "too_close_to_tell": 1}, "mean_difference": 0.3, "mean_absolute_difference_as_percent_of_the_mean_size": 54.5, "mean_absolute_difference_in_changes_between_members_as_percent_of_their_mean_size": null}}}, {"quantity": "the product's shortest bond from the centre to that ligand, in Å", "methods_and_checks": ["B3LYP-D4 in C-PCM water, with no outer waters. Each species' form was chosen by ωB97M-V, allowing for outer waters, and so needn't be its lowest without them, or in another method."], "members": [{"member": "n = 1", "note": "In [MoO₂(H₃SiO₄)(OH)(H₂O)₂].", "B3LYP-D4": 1.947}, {"member": "n = 2", "note": "In [MoO₂(H₃SiO₄)₂(H₂O)₂].", "B3LYP-D4": 1.931}]}]}